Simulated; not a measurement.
{"formula": "La4FeSb2S10", "space_group": "Pbcm", "property": "a calculation that gave no result", "of": "relaxed structure and ground state", "method": {"name": "BEEF-vdW", "program": "VASP 6.6.1", "in_general": "The crystal is relaxed with density functional theory in VASP, a plane-wave PAW code, using BEEF-vdW, a nonlocal van der Waals functional that was trained on molecules, solids and surfaces, with spin. DFT starts from a learned potential's guess (PET-MAD or PET-OMat) where that lies near the starting structure, and from the starting structure too where the guess goes far. A few collinear magnetic orders are tried wherever a moment survives, and the relaxation keeps the starting symmetry unless such an order lowers it. All this is at 0 K, for perfectly ordered crystals, without zero-point energy, spin–orbit coupling or a Hubbard U. VASP gives the energies, forces and stresses, and our own optimiser moves the atoms and the cell, with the stress corrected for the finite cutoff."}, "notes": ["Its times may leave out other runs that it had begun."], "structure": {"relaxed_in": null, "starting_structure": "a measured one from the Crystallography Open Database", "before_relaxation": {"space_group": "Pbcm", "cell": {"a": 15.066, "b": 7.59, "c": 13.341}, "sites": [["La", "4c", 0.1226, 0.25, 0], ["La", "4c", 0.627, 0.25, 0], ["La", "4d", 0.1897, 0.6206, 0.25], ["La", "4d", 0.4372, 0.377, 0.25], ["Fe", "4c", 0.3756, 0.25, 0], ["Sb", "4d", 0.0354, 0.9549, 0.25], ["Sb", "4d", 0.2842, 0.0488, 0.25], ["S", "4d", 0.125, 0.2397, 0.25], ["S", "4d", 0.3734, 0.7597, 0.25], ["S", "8e", 0.0436, 0.5775, 0.1047], ["S", "8e", 0.2082, 0.5843, 0.6052], ["S", "8e", 0.2897, 0.0763, 0.6024], ["S", "8e", 0.4647, 0.0863, 0.1049]]}}, "notes_on_the_results": {"notes": ["It was stopped before it finished."]}, "run_times": {"this_calculation": ["The learned potential PET-OMat, first guess at the structure, which DFT may not use (68 atoms): 11 s on 4 vCPUs (AMD EPYC).", "VASP, BEEF-vdW single point (68 atoms, 4 k-points, spin-polarised, light settings): 2.8 h on 32 vCPUs (AMD EPYC).", "The learned potential PET-OMat, finite-difference Hessian to precondition DFT's relaxation (68 atoms): 20 s on 4 vCPUs (AMD EPYC).", "VASP, BEEF-vdW relaxation, unfinished (68 atoms, 16 k-points, spin-polarised): 5.0 h on 32 vCPUs (AMD EPYC).", "Together these used 250 vCPU-hours."]}}